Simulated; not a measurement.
{"material": "amorphous In₀.₇Ti₀.₃O₁.₂N₀.₃ on 4H-SiC", "family": "amorphous insulators on GaN and silicon carbide", "design": {"channel": "4H-SiC", "host": "In", "guest": "Ti", "share": 0.3, "nitrogen": 0.2}, "what": "band alignment of amorphous In₀.₇Ti₀.₃O₁.₂N₀.₃ on 4H-SiC(0001)", "method": "The line-up is the mean of 10 stacks in r²SCAN, and the insulator's edges are the median of 6 vibrating cells in dielectric-dependent PBE0. All were quenched with the learned potential PET-MAD. The channel's edges are HSE06's, with spin–orbit coupling. The code is our DFT code, but for the channel's lattice and spin–orbit shift and the permittivity, which are VASP's. The interfaces are abrupt, with no interlayer. A stack has a gap if r²SCAN gives it over 0.3 eV at its one k-point. The others are averaged in, and the barriers are unsound if they are the majority. The optical permittivity is from r²SCAN in VASP.", "check_against_measurements": {"summary": "Barriers for holes were compared with 18 photoemission values from three groups, mostly of simple oxides on GaN. A change of insulator within one group's values was 0.63 eV off, against 1.03 eV for predicting no change, but among the metal oxides alone it was hardly better than predicting no change. Barriers for electrons failed the same check (1.6 eV off, no better than no change), and oxynitrides, the interface's own dipole and the other properties are unchecked.", "properties": {"barrier for holes": {"bar": "missed, with an error in a change of 0.63 eV, where 0.5 was allowed and predicting no change gives 1.03", "least_change_taken_as_resolved": "0.65 eV"}}, "failed": {"barrier for electrons": "an error in a change of 1.63 eV, against a bar of 0.50 and 1.60 for predicting no change"}}, "known_limit": "Against 12 measured cases on GaN and SiC, ten of this method's conduction edges were within about 0.8 eV, as often high as low. MgO's was about 3 eV too low, and that of an oxide of Al and Ti 1.5 eV too high. So a change in the barrier for electrons between insulators was no better than predicting none.", "caveats": ["By our own rule, a cell is partly crystallised if its cations' strongest Bragg peak is over half a perfect crystal's. Glassy ones have 0.15 to 0.4 of it, and some lie between.", "The hybrid's gaps of these glasses can miss those of real films by about 2 eV either way. Silica's is 9.9 eV against a measured 8.9 (Afanas'ev and Stesmans, 2000), and MgO's barriers on GaN are 2.3 eV for holes and 0.1 for electrons, against a measured 1.2 and 2.8 (Supardan and colleagues, 2019)."], "percent_of_stacks_with_a_gap": 70.0, "channel_gap_ev": 3.137, "values": {"electron_barrier_ev": -1.691, "hole_barrier_ev": 1.303, "insulator_gap_ev": 2.748, "density_g_cm3": 5.625, "optical_permittivity": 5.136}, "standard_errors_of_sampling": {"electron_barrier_ev": 0.118, "hole_barrier_ev": 0.151, "insulator_gap_ev": 0.065, "density_g_cm3": 0.074, "optical_permittivity": 0.064}, "partly_crystallised_but_counted_with_the_rest": {"stacks": "0 of 10", "cells_of_the_glass": "0 of 6"}, "definitions": "The barrier for holes is the channel's valence edge less the insulator's, and that for electrons is the insulator's conduction edge less the channel's. By our own rule, the glass's valence edge passes over one filled level for every 20 anions, which in oxides usually puts it 0.2 to 0.7 eV under the highest, and with nitrogen can put it further. Its conduction edge passes over up to as many empty levels that are spread over fewer than ten atoms.", "run_times": ["r²SCAN and HSE06 on the channel's crystal in our DFT code (8 atoms): 8 s on 16 vCPUs (Intel Xeon).", "melt, quench and vibrations of the glass with PET-MAD, 6 runs (115 atoms): 1,925 to 2,757 s each on 4 vCPUs (AMD EPYC).", "r²SCAN relaxation of the glass in our DFT code, 6 runs (115 atoms): 213 to 1,446 s each on 16 vCPUs (AMD EPYC, Intel Xeon).", "levels of the glass in our DFT code, once with HSE06 and twice with dielectric-dependent PBE0, 6 runs (115 atoms): 606 to 698 s each on 16 vCPUs (Intel Xeon).", "melt and quench of the insulator on the channel with PET-MAD, 10 runs (289 atoms): 1,026 to 1,670 s each on 16 vCPUs (AMD EPYC).", "r²SCAN relaxation of the stack in our DFT code, 10 runs (385 atoms): 183 to 793 s each on 16 vCPUs (AMD EPYC, Intel Xeon)."]}